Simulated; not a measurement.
{"formula": "Ag2Au7Ga2", "space_group": "Immm", "property": "relaxed structure and formation energy", "method": {"name": "r²SCAN", "program": "dft", "known_error": "On alloys and other crystals with few anions or none in our tests, it missed measured formation enthalpies by 0.05 eV per atom and volumes by 1.5% on average. Its competing phases and elements may have used any of our builds. Put on one zero, their energies agreed within 0.13 meV per atom in nine of ten, but about one magnetic run in fifty ended in another state."}, "notes": ["A learned potential took the relaxation's first steps, and DFT finished it. No distortion of lower symmetry was looked for, except any that an order of spins or orbitals brings, so the crystal may be unstable against one.", "The values with spin–orbit coupling rest on a further run, with no atom moved. All the others leave it out.", "The hull is built from a list of measured and predicted phases of these elements, in the same method. Most of those were relaxed by a learned potential and then loosely by DFT, which in a few left the potential's cell as it was.", "In our tests the cohesive energies of 22 transition metals missed by 0.4 eV per atom on average, and a compound carries its elements' errors in proportion.", "The states at the Fermi level are averaged over about 0.1 eV.", "A label such as Au1 counts that element's sites, in the structure's order.", "The formation energy is relative to fcc Ag, fcc Au and α-Ga.", "Our list of phases has no other structure of this formula, so none was compared."], "values": {"formation_energy_eV_per_atom": -0.1, "energy_above_hull_meV_per_atom": 21, "cohesive_energy_eV_per_atom": 3.32, "band_gap_eV": 0.0, "states_at_fermi_level_per_eV_per_atom": 0.26, "unenhanced_sommerfeld_coefficient_mJ_per_K2_per_mol_of_atoms": 0.6, "density_g_per_cm3": 14.8, "volume_Å3_per_atom": 17.68, "magnetic_order": "none", "formation_energy_with_spin_orbit_eV_per_atom": -0.1, "band_gap_with_spin_orbit_eV": 0.0, "states_at_fermi_level_with_spin_orbit_per_eV_per_atom": 0.26, "dimensions_of_bonding": 3, "is_polar": false, "nearest_neighbours_Å": {"Au–Ga": 2.65, "Ag–Au": 2.85}, "neighbours": {"Ag": "10 Au at 2.85 to 3.01 Å and 2 Ga at 3.24 Å", "Au1": "4 Ga at 2.79 Å, 4 Au at 2.93 Å and 4 Ag at 3.01 Å [distorted cuboctahedron]", "Au2": "2 Ga at 2.67 Å, 5 Au at 2.89 Å and 2 Ag at 2.95 Å", "Au3": "2 Ga at 2.65 Å, 3 Ag (2 at 2.85 and 1 at 2.87 Å) and 5 Au (2 at 2.89, 2 at 2.91 and 1 at 2.93 Å)", "Ga": "8 Au (4 at 2.65, 2 at 2.67 and 2 at 2.79 Å) and 2 Ag at 3.24 Å"}, "shortest_distances_of_other_pairs_Å": {"Ag–Ag": 3.57, "Ga–Ga": 3.57}, "lowest_mixture_of_other_formulas": [{"formula": "Au3Ga2", "space_group": "Pnma", "share_of_atoms": 0.455, "formation_energy_eV_per_atom": -0.187, "structure_is_from": "Alexandria"}, {"formula": "Ag2Au3", "space_group": "P4/m", "share_of_atoms": 0.303, "formation_energy_eV_per_atom": -0.071, "structure_is_from": "OQMD"}, {"formula": "AgAu3", "space_group": "Pm-3m", "share_of_atoms": 0.242, "formation_energy_eV_per_atom": -0.06, "structure_is_from": "the Materials Project"}], "energy_above_that_mixture_meV_per_atom": 21}, "structure": {"cell": {"a": 3.566, "b": 8.768, "c": 12.442}, "sites": [["Ag", "4i", 0, 0, 0.1953], ["Au", "2b", 0, 0.5, 0.5], ["Au", "4j", 0.5, 0, 0.3838], ["Au", "8l", 0, 0.2519, 0.3422], ["Ga", "4g", 0, 0.2444, 0]], "relaxed_in": "r²SCAN", "before_relaxation": {"source": "a calculated one from the Alexandria database", "space_group": "Immm", "cell": {"a": 3.675, "b": 8.762, "c": 12.502}, "sites": [["Ag", "4i", 0, 0, 0.1914], ["Au", "2b", 0, 0.5, 0.5], ["Au", "4j", 0.5, 0, 0.3794], ["Au", "8l", 0, 0.2507, 0.3421], ["Ga", "4g", 0, 0.245, 0]]}}, "notes_on_the_results": {"notes": ["The relaxed crystal is itself among the listed phases, one from Alexandria.", "No lower state came from starting with parallel spins."]}, "run_times": {"relaxation_and_ground_state": ["The learned potential PET-MAD, first guess at the structure, which DFT may not use (11 atoms): 13 s on 4 vCPUs (AMD EPYC).", "r²SCAN single point, 5 runs (11 atoms): from 10 s (160 k-points, light settings) to 23 s (432 k-points) on 4 vCPUs (AMD EPYC), summing to 82 s.", "r²SCAN relaxation, 2 runs (11 atoms): 14 s (216 k-points, 6 steps) and 18 s (432 k-points, 5 steps) on 16 vCPUs (AMD EPYC).", "r²SCAN single point with band energies (11 atoms, 288 k-points, bands at 206 k-points): 17 s on 16 vCPUs (AMD EPYC).", "r²SCAN single point with density of states (11 atoms, 128 k-points, 1,024-point k-mesh for the density of states): 12 s on 16 vCPUs (AMD EPYC).", "r²SCAN+SOC single point with density of states (11 atoms, 128 k-points, 1,024-point k-mesh for the density of states): 43 s on 16 vCPUs (AMD EPYC).", "Together these used 34 vCPU-minutes."]}}